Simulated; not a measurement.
{"formula": "Cs3SbSeS3", "space_group": "R3c", "property": "electric field gradients and quadrupole couplings", "method": {"name": "r²SCAN+rVV10", "program": "dft", "known_error": "In our tests on 74 crystals, 83 quadrupole couplings of various elements lay typically 10% from the measured ones, and within 25% four times in five, though small ones can be far off."}, "notes": ["The gradients are for atoms at rest. Vzz is the tensor's principal value of largest size. A coupling is the size of eQVzz/h, for the isotope's tabulated quadrupole moment Q (Stone, IAEA, INDC(NDS)-0833, 2021).", "Spin–orbit coupling is left out, which can move the gradients at and beside Sb. In our tests it moved some heavy elements' by next to nothing, and Bi's in Bi₂Se₃ by over half.", "The remaining notes are on the crystal's structure and ground state.", "The gap in r²SCAN+rVV10 is typically 20 to 30% too narrow, by our tests."], "structure": {"cell": {"a": 12.366, "c": 13.266}, "sites": [["Cs", "18b", -0.0033, 0.4399, 0], ["Sb", "6a", 0, 0, -0.0066], ["Se", "6a", 0, 0, 0.1803], ["S", "18b", 0.1973, 0.4624, 0.6019]], "relaxed_in": "r²SCAN+rVV10", "starting_structure": "a calculated one, made by putting other elements into a structure from the Materials Project or the Crystallography Open Database and relaxing it with the learned potential PET-OMat"}, "values": {"sites": {"Cs": {"Vzz_1e21_V_per_m2": -10.5, "asymmetry": 0.18, "isotope": "133Cs", "quadrupole_coupling_size_MHz": 0.875, "highest_NQR_line_MHz": 0.187}, "Sb": {"Vzz_1e21_V_per_m2": -2.71, "asymmetry": 0.0, "Vzz_axis": "along c (towards a neighbouring Se)", "isotope": "121Sb", "quadrupole_coupling_size_MHz": 35.6, "highest_NQR_line_MHz": 10.7}, "Se": {"Vzz_1e21_V_per_m2": 48.3, "asymmetry": 0.0}, "S": {"Vzz_1e21_V_per_m2": 19.4, "asymmetry": 0.03, "isotope": "33S", "quadrupole_coupling_size_MHz": 32.6, "highest_NQR_line_MHz": 16.3}}}, "ground_state": {"method": "r²SCAN+rVV10", "program": "dft", "energy_above_hull_meV_per_atom": 28, "magnetic_order": "none"}, "notes_on_the_results": {"notes": ["By Löwdin's projections, Sb's p orbital along the axis of Vzz holds 0.86 electrons, and the two across it 0.82 each on average. These counts move charge from anions to cations, so they compare only between sites with like neighbours, and to about 0.03 electron. In our tests an imbalance of under 0.2 electron followed the gradient poorly."]}, "run_times": {"this_property": ["r²SCAN+rVV10 single point with electric field gradients (16 atoms, 80 k-points): 37 s on 4 vCPUs (Intel Xeon).", "r²SCAN+rVV10 single point (16 atoms, 80 k-points): 82 s on 4 vCPUs (Intel Xeon).", "Together these used 7.9 vCPU-minutes."]}}